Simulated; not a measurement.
{"formula": "AuSbO3", "space_group": "C2/m", "property": "point defect", "of": {"defect": "interstitial O"}, "method": {"name": "HSE06 supercell at one k-point, with the atoms held where r²SCAN left them after a search in PBEsol, and corrected for its size", "program": "VASP 6.6.1, with our DFT code for the band gap and the permittivities, and pydefect 0.10.1 for the correction", "known_error": "This sort of defect wasn't checked systematically, but donors' levels deeper than 0.1 eV were 0.3 eV from measured ones on average, and anion vacancies' 0.5 eV; those tests had no host whose gap r²SCAN closes."}, "notes": ["Charges from 0 to −2 were calculated, in a supercell of 60 atoms whose images lie 9.5 Å apart. There, at one mean-value k-point, away from Γ, VASP relaxed ten defect structures with PBEsol, and then, with r²SCAN, the best at each charge that the defect held. A relaxation stops, often at its first step in the second functional, once it is predicted to gain under 4 meV more in the first or 8 meV in the second, and that gain is counted. One that runs out of steps may have up to 50 meV left. The size correction (after Kumagai and Oba) uses a static permittivity of 5.7 to 7.8 by axis, from our DFT code's perturbation theory with r²SCAN. That functional gives this crystal next to no gap, so the permittivity is a rough one, from a coarse k-mesh that avoids the points of high symmetry, and with the response to a field in HSE06.", "Only its likeliest places were calculated, so a lower one may have been missed. Only the nearest neighbours are listed, so longer bonds may be left out."], "caution": "Some of these results are doubtful; see the notes after them.", "values": {"host_band_gap_eV": 0.52, "stable_charges": [0], "further_charges_may_be_stable": true, "transition_levels": []}, "structure": {"cell": {"a": 5.394, "b": 9.218, "c": 6.471, "beta": 105.76}, "sites": [["Au", "4g", 0, 0.1813, 0], ["Sb", "4h", 0, 0.34, 0.5], ["O", "4i", 0.4458, 0, 0.6832], ["O", "8j", 0.1294, 0.1893, 0.329]], "relaxed_in": "r²SCAN", "starting_structure": "a calculated one from the Open Quantum Materials Database"}, "ground_state": {"method": "r²SCAN", "program": "our DFT code", "energy_above_hull_meV_per_atom": 40, "magnetic_order": "none"}, "notes_on_the_results": {"notes": ["The perfect crystal gains by a distortion that a defect or a carrier set off in another calculation, so it is probably unstable at 0 K, and these numbers are for the undistorted form.", "VASP then ran HSE06 on one of the defect's structures and on the perfect cell, with the atoms held. Those are the states that were stable in r²SCAN or might become so, and the hybrid hasn't tested any other charge. The valence-band top is the perfect cell's highest level, moved by r²SCAN's step from its k-point to the true top, and the gap of 0.5 eV is HSE06's by our DFT code. Spin–orbit coupling is left out, and may narrow that gap by up to a few tenths of an eV.", "The defect is neutral at every Fermi level, with no level found in the gap. No positive state was found to be stable in the gap. No negative state was found to be stable in the gap.", "Counting from the valence-band top, the study from r²SCAN's energies, in the same gap, has no level in the gap.", "At a charge of 0, it has 1 O at 1.46 Å, and one O atom has moved 1.0 Å off its site.", "At a charge of 0, HSE06 leaves a force of 1.2 eV/Å, net of any in the perfect cell, on an atom, so that state might gain up to some tenths of an eV by relaxing.", "No run was made at a positive charge, since the search stops where PBEsol shows no level of the defect's own for more holes, so such a state isn't ruled out.", "In r²SCAN the crystal's bands meet or nearly do, so its step to the valence-band top is rough.", "The remaining notes are on the crystal's structure and ground state.", "The ground state's bands, in r²SCAN, touch or overlap only slightly, and that functional can close a real gap."]}, "run_times": {"this_property": ["Our DFT code, r²SCAN single point, 2 runs (10 atoms): 5 s (63 k-points) and 9 s (245 k-points) on 4 vCPUs.", "Our DFT code, r²SCAN single point with band energies, 5 runs (10 atoms): from 8 s (180 k-points, bands at 27 k-points) to 2.7 min (180 k-points, bands at 1,373 k-points) on 4 vCPUs, summing to 3.4 min.", "Our DFT code, HSE06 single point with band energies, 2 runs (10 atoms, 100 k-points): 52 s (bands at 4 k-points) and 2.2 min (bands at 5 k-points) on 16 vCPUs.", "Our DFT code, r²SCAN DFPT permittivity and Born charges with their ground state (10 atoms, 48 k-points): 2.4 min on 4 vCPUs (AMD EPYC 9R45).", "Our DFT code, HSE06 DFPT permittivity and Born charges with their ground state (10 atoms, 48 k-points): 12 min on 16 vCPUs (AMD EPYC).", "Our DFT code, r²SCAN DFPT Γ-point phonons with their ground state (10 atoms, 48 k-points): 20 s on 16 vCPUs (AMD EPYC).", "pydefect, finite-size charge corrections, 5 runs: 2 s each on 4 vCPUs, summing to 10 s.", "Its runs, timed or not, include those on the perfect crystal, and the semilocal search for the defect's structures."]}}